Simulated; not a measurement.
{"formula": "KInS2", "space_group": "C2/c", "property": "the band gap in LAK, TASK, mTASK or HLE17, semilocal stand-ins for a hybrid", "method": {"name": "a meta-GGA made for gaps, starting from the crystal as relaxed in r²SCAN+rVV10", "program": "VASP 6.6.1", "settings": {"functional": "mTASK"}, "run_in": "mTASK", "in_general": "Each meta-GGA is self-consistent on the ground state's structure and magnetic order, without spin–orbit coupling. Against measured gaps, our mean signed errors for s–p semiconductors and for insulators over 4.5 eV were: TASK +0.1 and −0.5 eV, mTASK +0.4 and +0.5, LAK −0.2 and −2.4, HLE17 −0.3 and −1.7, and r²SCAN −0.6 and −2.5. All were low for oxides with empty d shells, and TASK averaged −0.7 in oxides and fluorides. VASP gives the levels, and our own scripts find the band edges. Any check in GPAW calls Libxc through a wrapper of our own for LAK and HLE17, and makes some of its PAW files afresh."}, "structure": {"cell": {"a": 10.991, "b": 10.99, "c": 14.999, "beta": 101.72}, "sites": [["K", "8f", 0.0412, 0.1966, 0.3819], ["K", "8f", 0.2089, 0.4506, 0.1195], ["In", "8f", 0.0992, 0.1827, 0.6549], ["In", "8f", 0.1497, 0.4309, 0.8479], ["S", "4e", 0, 0.4336, 0.25], ["S", "4e", 0, 0.9536, 0.25], ["S", "8f", 0.0443, 0.3146, 0.9494], ["S", "8f", 0.2008, 0.0627, 0.5522], ["S", "8f", 0.2387, 0.1959, 0.2447]], "relaxed_in": "r²SCAN+rVV10", "starting_structure": "a measured one from the Crystallography Open Database"}, "values": {"band_gap_in_mTASK_in_eV": 4.26, "excess_of_the_least_direct_gap_over_the_band_gap_in_mTASK_in_eV": 0}, "notes_on_the_results": {"notes": ["Band gap in mTASK, by VASP, on the structure that r²SCAN+rVV10 gave: 4.26 eV, direct, at Γ.", "Band gap in r²SCAN+rVV10 itself, by our DFT code in the ground state: 2.66 eV, direct, at Γ."]}, "run_times": {"this_calculation": ["VASP, mTASK ground state and band-edge search (32 atoms, 16 k-points): 2.8 h on 16 vCPUs (AMD EPYC)."]}}